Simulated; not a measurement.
{"formula": "ScSbO4", "space_group": "Cmmm", "property": "spin–orbit splittings at the band edges", "method": {"name": "r²SCAN with spin–orbit coupling", "program": "dft", "known_error": "In our tests on 11 semiconductors with no atom heavier than tellurium, r²SCAN's split-off energies were typically 5% under the measured ones (in Carrier and Wei, arXiv:cond-mat/0403409), while its gaps are usually too narrow, and its spin splittings have had only one test against measurement (Sakano et al., arXiv:1205.3005)."}, "notes": ["The bands, and so the gap, were made self-consistent with spin–orbit coupling, with no atom moved.", "The crystal has an inversion, which with time reversal keeps every level twofold, so no band's spins are split.", "The remaining notes are on the crystal's structure and ground state.", "The gap in r²SCAN is typically 20 to 30% too narrow, by our tests."], "values": {"r²SCAN_gap_without_the_coupling_eV": 2.35, "r²SCAN_gap_with_the_coupling_eV": 2.36, "valence_top_at": "Γ", "conduction_bottom_at": "Γ", "valence_spin_splitting_meV": 0, "valence_spin_splitting_coefficient_α_eV_Å": 0, "conduction_spin_splitting_meV": 0, "conduction_spin_splitting_coefficient_α_eV_Å": 0}, "structure": {"cell": {"a": 6.598, "b": 6.88, "c": 3.136}, "sites": [["Sc", "2a", 0, 0, 0], ["Sb", "2c", 0.5, 0, 0.5], ["O", "4h", 0.205, 0, 0.5], ["O", "4i", 0, 0.3129, 0]], "relaxed_in": "r²SCAN", "starting_structure": "a calculated one, made by putting other elements into a structure from the Materials Project or the Crystallography Open Database and relaxing it with the learned potential PET-OMat"}, "ground_state": {"method": "r²SCAN", "program": "dft", "energy_above_hull_meV_per_atom": 0, "magnetic_order": "none"}, "notes_on_the_results": {"notes": ["Without the coupling, neither edge is a threefold level that lies clear of the other bands, so no split-off energy is given."]}, "run_times": {"this_property": ["r²SCAN+SOC single point with band energies (6 atoms, 128 k-points, with a search for the band edges over many further k-points): 7 s on 16 vCPUs (AMD EPYC)."]}}